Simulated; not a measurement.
{"property": "XPS core-level shifts at a defect", "host": "α-Al₂O₃", "formula": "Al2O3", "space_group": "R-3c", "defect": "Ag on a site of Al", "symbol": "Ag_Al(-2)", "charge": -2, "series": ["Core-level shifts of the host's atoms around a guest on a site of Al in α-Al₂O₃"], "method": "Every value is calculated by DFT, and not measured, in the plane-wave PAW program VASP 6.6.1. The cell has 190 sites, on a lattice from r²SCAN in our DFT code, with one mean-value k-point, a cutoff of 410 eV and the PAW files Ag, Al_GW and O. The start is the lowest state of this charge in an earlier search of many sites, shapes and spins, in r²SCAN and HSE06. Its relaxation is in the meta-GGA r²SCAN, as a closed shell. That state's bonds, charges and core levels are used to choose at most three atoms, within 5.5 Å of the defect. On that structure, r²SCAN, the screened hybrid HSE06 and the GGA PBEsol give each one's binding energy as the difference of two total energies (ΔSCF), without and with a whole core hole. Its electron leaves the cell, the valence electrons relax, and the atoms and the other core electrons are held. The hole has no spin, and there is no spin–orbit coupling. Such an energy holds a constant of the PAW file, so only its shift is given, from a reference in the same supercell. Our own code aligns each cell with the perfect one by its far atoms' core levels, and takes out the potential of a charged defect's images, as Kumagai and Oba's point charges (Phys. Rev. B 89, 195205) in the crystal's calculated static permittivity. Bader charges are from critic2, with the smooth valence density summed in the whole density's basins, so they can differ from all-electron ones. The warm-ups start from neutral atoms' density, which in a charged cell draws a harmless warning from VASP's mixer (BRMIX).", "definitions": "A positive shift is to a higher binding energy. It's that between two peaks of one sample, with one Fermi level, in the limit of few defects. A defect that moves the Fermi level also moves all the peaks together, which isn't counted. A charged defect's own potential is counted, with no screening by free carriers or by a nearby defect of the other sign. The initial-state part is from the Kohn–Sham core level in the ground state, and the screening part is the rest, which is negative where the electrons screen the hole better than at the reference. The final state is the one that an SCF with a closed shell reached, and there are no satellites, widths or intensities. Few atoms lie beside a dilute defect, so a shift doesn't show that its peak could be seen. A small v is a vacancy.", "lab_check": "This method missed its lab check, whose mark was a mean miss of 25%. On 36 shifts of a host's atom with one or two known bonds changed, r²SCAN's mean miss was 0.63 eV, or 56% of the measured shifts' mean size (59% in HSE06 and 52% in PBEsol). Of the 34 that were measured at 0.3 eV or more, it gave 33 the right sign and 1 almost no shift, but it gave the smaller shift of Si–H in silicon the wrong sign. All are lines of O, C, Si, Ge or As, so no metal's line was checked, and none was measured at a lone defect in a bulk crystal. They are of the same bond at a surface, at an interface or in a film, where its strain, screening and charge differ. Our shift was too large in 13 of the 14 where our defect was charged (mostly O–H), and too small in 15 of the 22 where it was neutral. On 6 shifts between two forms of a guest, mostly in heavily doped or implanted samples, r²SCAN's mean miss was 2.55 eV (89%), with every sign right. Most of that miss is from two shifts in SiO₂ between forms of opposite charge, which it made about 2.5 times too large.", "known_error": "In our tests in r²SCAN, a cell about twice as large moved 35 shifts at 16 charged defects by a mean 0.02 eV (1.5% of their mean size) and at most 0.08, and 12 shifts at 6 neutral ones by a mean 0.04 eV (6%) and at most 0.15, at a deep defect in silicon. A cutoff of 600 eV with harder PAW files for the light elements moved 20 shifts by a mean 0.01 eV (0.7%). Like atoms' core levels in the perfect cells differ by up to 0.04 eV, and mostly by under 0.01, so a shift of under 0.1 eV means little. Searching 47 defects again, with three times the random moves, found a state that was over 0.1 eV lower at 5 of their 154 stable charges (3%), all in oxides.", "notes": ["Ag's own line isn't given, as this defect is the reference for Ag's other forms in this crystal.", "In our tests on a few gas molecules, the frozen core of this PAW file for Al put two Al 2p shifts a mean 0.15 eV (12%) off all-electron ΔSCF's in PySCF."], "lines": [{"line": "O 1s", "atom": "O4", "which": "the O whose bonds the defect changes most, or one of several such, which is on or near a site of its own, 2.1 Å from the nearest part of the defect", "neighbours_in_r²SCAN": "3 Al at 1.77 to 1.86 Å and 1 Ag at 2.08 Å", "Bader_charge_in_r²SCAN_e": -1.59, "against": "the line of O in the perfect crystal", "shift_eV": {"r²SCAN": -1.59, "HSE06": -1.56, "PBEsol": -1.49}, "agreement_between_methods": "The three methods agree on the sign. They span 0.10 eV, or 6% of their mean size.", "parts_in_r²SCAN_eV": {"initial_state": -1.53, "screening": -0.06}, "alignment_and_images_included_in_r²SCAN_eV": -0.62, "reference_sites_in_r²SCAN": [{"neighbours": "4 Al at 1.86 to 1.97 Å", "Bader_charge_e": -1.67}]}, {"line": "Al 2p", "atom": "Al14", "which": "of the Al at and around the defect, the one with the largest initial-state shift, which is on or near a site of its own, 3.0 Å from the nearest part of the defect", "neighbours_in_r²SCAN": "6 O at 1.87 to 1.95 Å", "Bader_charge_in_r²SCAN_e": 2.51, "against": "the line of Al in the perfect crystal", "shift_eV": {"r²SCAN": -1.2, "HSE06": -1.2, "PBEsol": -1.17}, "agreement_between_methods": "The three methods agree on the sign. They span 0.03 eV, or 3% of their mean size.", "parts_in_r²SCAN_eV": {"initial_state": -1.2, "screening": 0.0}, "alignment_and_images_included_in_r²SCAN_eV": -0.6, "reference_sites_in_r²SCAN": [{"neighbours": "6 O at 1.86 to 1.97 Å", "Bader_charge_e": 2.51}]}], "structure_in_r²SCAN": {"shape": "One Ag lies 0.52 Å from a 6-fold site of Al, with 6 O at 2.08 to 2.53 Å.", "largest_force_eV_per_Å": 0.03, "triplet_above_the_closed_shell_at_this_structure_and_k_point_eV": 5.46, "nearest_and_most_shifted_atoms": {"columns": "atom, x, y and z (Å from the defect's middle), Bader charge (e), and initial-state shift (eV; Al 2p and O 1s) from its own site in the perfect crystal, or for one of the defect's own atoms from its reference", "rows": ["Ag1 0.000 0.000 0.000 +0.59 –", "O2 -0.908 1.839 0.359 -1.59 -1.53", "O3 -1.138 -1.706 0.359 -1.59 -1.53", "O4 2.047 -0.133 0.359 -1.59 -1.53", "O5 0.753 1.371 -1.986 -1.64 -1.67", "O6 0.811 -1.338 -1.986 -1.64 -1.67", "O7 -1.564 -0.033 -1.986 -1.64 -1.67", "Al8 -0.001 2.690 -1.025 +2.51 -0.92", "Al9 2.330 -1.344 -1.025 +2.51 -0.92", "Al10 -2.329 -1.346 -1.025 +2.51 -0.92", "O11 -1.660 0.107 2.466 -1.68 -0.57", "O12 0.923 1.384 2.466 -1.68 -0.57", "O13 0.738 -1.491 2.466 -1.68 -0.57", "Al14 0.000 0.000 -3.019 +2.51 -1.20", "Al15 -2.417 1.392 1.163 +2.51 -0.81", "Al16 2.415 1.397 1.163 +2.51 -0.81", "O17 3.955 -1.454 0.322 -1.66 -1.11"]}, "primitive_cell_Å": ["-4.7596 0.0000 0.0000", "2.3798 -4.1219 0.0000", "-2.3798 1.3740 4.3321"], "supercell_matrix": [[-2, -3, -1], [0, 2, -1], [3, 0, -1]], "nearest_image_Å": 12.7}, "run_times": ["r²SCAN relaxation in VASP, with core levels and a triplet's single point (190 atoms): 730 s on 16 vCPUs (AMD EPYC).", "r²SCAN relaxation of the perfect cell in VASP, with core levels and Bader charges (190 atoms): 284 s on 16 vCPUs (AMD EPYC).", "r²SCAN single point in VASP, and its Bader charges in critic2, 2 runs (190 atoms): 200 to 226 s each on 16 vCPUs (AMD EPYC).", "r²SCAN single points without a core hole and with each, in VASP, from a semilocal warm-up, 3 runs (190 atoms): 305 to 727 s each on 16 vCPUs (AMD EPYC).", "HSE06 single point without a core hole, in VASP, from a semilocal warm-up, 2 runs (190 atoms): 979 to 1,581 s each on 16 vCPUs (AMD EPYC).", "HSE06 single point with a core hole, in VASP, from a semilocal warm-up, 4 runs (190 atoms): 834 to 1,133 s each on 16 vCPUs (AMD EPYC, Intel Xeon).", "PBEsol single points without a core hole and with each, in VASP, from a semilocal warm-up, 3 runs (190 atoms): 177 to 375 s each on 16 vCPUs (AMD EPYC).", "PBEsol single point without a core hole, in VASP, from a semilocal warm-up (190 atoms): 63 s on 16 vCPUs (Intel Xeon)."]}